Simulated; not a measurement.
{"formula": "EuBi3O4Cl3", "space_group": "I4mm", "property": "plasma frequency and Fermi velocity", "method": {"name": "r²SCAN+rVV10", "program": "The DFT code and BoltzTraP2 26.3.1", "known_error": "In our tests on 28 metals, its plasma frequencies missed the measured ones by 13% in the median and were mostly too high, most of all in the magnets Fe and FeSn, at 1.7 and 2.6 times the measured."}, "notes": ["BoltzTraP2 interpolated the bands from 684 irreducible k-points. The sums over the Fermi surface are at 300 K, without spin–orbit coupling. The plasma frequency is Drude's, unscreened. All electrons are taken to have one mean free path λ, which isn't calculated. Correlations that make electrons heavier are left out.", "These are the figures of the magnetic order that is given, and can change much with that order.", "The remaining notes are on the crystal's structure and ground state.", "r²SCAN puts Eu's filled 4f levels too high, which narrows the gap of a compound of divalent Eu or closes it, and its volume can be 5% too small.", "Without a U, r²SCAN+rVV10 can turn an insulating oxide or halide with moments into a metal."], "caution": "The crystal's structure or ground state is in some doubt; see the notes after the results.", "structure": {"cell": {"a": 3.949, "c": 26.212}, "sites": [["Eu", "2a", 0, 0, 0], ["Bi", "2a", 0, 0, 0.2649], ["Bi", "2a", 0, 0, 0.4079], ["Bi", "2a", 0, 0, 0.6725], ["O", "4b", 0, 0.5, 0.2204], ["O", "4b", 0, 0.5, 0.4462], ["Cl", "2a", 0, 0, 0.1237], ["Cl", "2a", 0, 0, 0.5455], ["Cl", "2a", 0, 0, 0.824]], "relaxed_in": "r²SCAN+rVV10", "starting_structure": "a calculated one, made by putting other elements into a structure from the Materials Project or the Crystallography Open Database and relaxing it with the learned potential PET-OMat"}, "values": {"plasma_frequency_eV": 1.75, "rms_fermi_velocity_1e5_m_per_s": 2.15, "resistivity_times_mean_free_path_1e-16_ohm_m2": 72.0, "lowest_plasma_frequency_eV": 0.46, "highest_plasma_frequency_eV": 2.11, "resistivity_times_mean_free_path_along_best_axis_1e-16_ohm_m2": 49.2, "resistivity_times_mean_free_path_along_worst_axis_1e-16_ohm_m2": 953, "spin_polarisation_of_current_percent": -3}, "ground_state": {"method": "r²SCAN+rVV10", "program": "dft", "energy_above_hull_meV_per_atom": 11, "magnetic_order": "ferromagnetic", "kind_of_order_is_decided_in_this_method": false}, "notes_on_the_results": {"notes": ["The plasma frequency is 2.11 eV in the ab plane and 0.46 along c, with a root mean square of 1.75.", "The resistivity times λ is 49.2 × 10⁻¹⁶ Ω m² in the ab plane and 953 along c, with a harmonic mean of 72.0.", "The mean plasma frequency is 1.22 eV for the majority spin and 1.25 eV for the minority spin, which add in squares. In these sums the two spins have 0.44 and 0.03 states per eV and atom, with root-mean-square velocities of 1.54 and 6.34 × 10⁵ m/s. With one relaxation time, the current's spin polarisation is 3%, in favour of the minority spin.", "The remaining notes are on the crystal's structure and ground state.", "The magnetic order is undecided, since the lowest states are too close to rank with confidence.", "r²SCAN+rVV10 can choose the wrong magnetic order in a metal."]}, "run_times": {"this_property": ["r²SCAN+rVV10 single point with band energies, 7 runs (11 atoms, 576 k-points, spin-polarised): from 24 s (bands at 51 k-points) to 2.5 min (bands at 684 k-points) on 16 vCPUs, summing to 8.6 min.", "BoltzTraP2, band interpolation and Boltzmann transport, 4 runs (11 atoms, 8 bands): from 4 s (51 irreducible k-points) to 13 s (684 irreducible k-points) on 4 vCPUs (AMD EPYC), summing to 29 s.", "Together these used 2.3 vCPU-hours."]}}